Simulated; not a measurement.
{"material": "amorphous Ho₀.₇Mg₀.₃O₁.₃₅ on Si₃Ge", "family": "amorphous insulators on silicon, germanium and other cubic channels", "design": {"channel": "Si3Ge", "host": "Ho", "guest": "Mg", "share": 0.3, "nitrogen": 0}, "what": "one periodic stack of amorphous Ho₀.₇Mg₀.₃O₁.₃₅ and Si₃Ge(001), with two interfaces", "formula": "Ho36Mg15Ge24O85Si64", "method": "A stack is periodic, with two abrupt interfaces on Si₃Ge(001), and has no native oxide, interlayer, hydrogen or fixed charge. The insulator has just enough extra anions to take the electrons of the faces' cut bonds. The channel is an unstrained, ordered cell of eight atoms, and not a random alloy. The insulator was melted and quenched between the faces by the learned potential PET-MAD, with every mass set to 25 u, under restraints that keep the channel whole, its back bonds free of anions, the anions apart and the film unpolarised. Then r²SCAN relaxed it for up to about eight steps at one k-point, with the channel's inner planes held, and lined up the two sides by the potentials at their atoms. The insulator's edges are medians over 6 cells of the glass alone, which PET-MAD quenched and r²SCAN relaxed. They are from PBE0 with 1/ε∞ of exact exchange, in one snapshot of PET-MAD's zero-point and 300 K vibrations. The channel's edges are HSE06's at r²SCAN's lattice, with the valence edge raised as spin–orbit coupling raises r²SCAN's. The code is our DFT code, but for the channel's lattice and spin–orbit shift and the glass's ε∞, which are VASP's.", "check_against_measurements": {"summary": "This method failed its check, against internal photoemission from one group on 12 channels and photoemission from seven groups on silicon. Between channels, a change in the insulator's conduction edge over the channel's valence edge was 0.68 eV off (root mean square), where 0.5 was allowed and predicting no change gives 0.70. A change of insulator was 0.69 eV off for electrons, against 0.64, and 0.87 for holes, against 0.92. Without silica, both were about twice as far off as predicting no change. Against internal photoemission, the conduction edges of insulators other than silica lay 0.5 eV too low on silicon, on average, and 0.5 eV too high on germanium. Barriers for holes were 0.7 eV too high on average, and Al₂O₃'s and HfO₂'s on silicon 0.9 to 2.3 eV too high. Nine of the alloy channels weren't compared, SiGe among them. The channel's gap, which the barrier for electrons subtracts, is unchecked, as are the density, the permittivity and the bonds.", "properties": {}}, "known_limit": "Where our DFT code holds a lanthanide's 4f shell in the core, it uses pslibrary's PAW files with an added f projector. That projector was set by agreement with VASP, so a repeat in VASP isn't wholly independent.", "caveats": ["The potential feels no long-range field, and it sets where the ions near the interface end up, and so the interface's dipole. Melting eight pairs again in r²SCAN moved their mean barriers by up to 0.7 eV, and the standard errors leave that out.", "A stack has a gap if r²SCAN gives it over 0.3 eV at its one k-point. The others are averaged in, and the mean is unsound if they are the majority.", "The learned potential treated Ho as Y. DFT has Ho with its 4f shell in the core, so the edges leave out any 4f levels.", "By our own rule, a cell is partly crystallised if its cations' strongest Bragg peak is over half a perfect crystal's. Glassy ones have 0.15 to 0.4 of it, and some lie between.", "The hybrid's gaps of these glasses can miss those of real films by about 2 eV either way. Silica's is 9.9 eV against a measured 8.9 (Afanas'ev and Stesmans, 2000)."], "this_stack": {"electron_barrier_ev": 2.109, "hole_barrier_ev": 2.518, "r2scan_gap_at_one_k_point_ev": 1.19}, "mean_of_all_stacks": {"electron_barrier_ev": 1.825, "hole_barrier_ev": 2.802, "percent_with_a_gap": 90.0}, "partly_crystallised": false, "strongest_bragg_peak_of_the_cations": 0.255, "mean_atom_of_the_channel_faces": {"bonds_to_insulator_anions": 2.0, "bonds_to_insulator_cations": 0.062, "bonds_along_the_face": 0.0, "share_with_under_four_bonds": 0.0}, "largest_force_left_ev_angstrom": 0.111, "quench_ps": 13.8, "structure_from_learned_potential": {"lattice_angstrom": [[10.99, 0.0, 0.0], [0.0, 10.99, 0.0], [0.0, 0.0, 31.742]], "sites_fractional": [["Si", 0.0198, 0.0258, 0.4294], ["Si", 0.2411, 0.2225, 0.4356], ["Si", 0.9761, 0.4786, 0.4376], ["Si", 0.2829, 0.7572, 0.442], ["Si", 0.4768, 0.9771, 0.4398], ["Si", 0.7768, 0.2699, 0.4266], ["Si", 0.5304, 0.514, 0.4343], ["Si", 0.7424, 0.716, 0.4371], ["Ge", 0.1268, 0.3719, 0.3955], ["Si", 0.3794, 0.1176, 0.3919], ["Ge", 0.1292, 0.8625, 0.3963], ["Si", 0.3863, 0.6279, 0.3933], ["Ge", 0.6269, 0.3745, 0.3878], ["Si", 0.8879, 0.1333, 0.3854], ["Ge", 0.6283, 0.87, 0.3972], ["Si", 0.8799, 0.6198, 0.391], ["Si", 0.0087, 0.2577, 0.3447], ["Ge", 0.249, 0.995, 0.3479], ["Si", 0.0014, 0.7482, 0.3484], ["Ge", 0.2533, 0.5026, 0.3498], ["Si", 0.4981, 0.2461, 0.347], ["Ge", 0.7499, 0.9996, 0.3484], ["Si", 0.5035, 0.7525, 0.3479], ["Ge", 0.753, 0.5034, 0.3448], ["Si", 0.1236, 0.1264, 0.303], ["Si", 0.3764, 0.3736, 0.303], ["Si", 0.1236, 0.6264, 0.303], ["Si", 0.3764, 0.8736, 0.303], ["Si", 0.6236, 0.1264, 0.303], ["Si", 0.8764, 0.3736, 0.303], ["Si", 0.6236, 0.6264, 0.303], ["Si", 0.8764, 0.8736, 0.303], ["Si", 0.9986, 0.0014, 0.2606], ["Si", 0.2514, 0.2486, 0.2606], ["Si", 0.9986, 0.5014, 0.2606], ["Si", 0.2514, 0.7486, 0.2606], ["Si", 0.4986, 0.0014, 0.2606], ["Si", 0.7514, 0.2486, 0.2606], ["Si", 0.4986, 0.5014, 0.2606], ["Si", 0.7514, 0.7486, 0.2606], ["Ge", 0.1236, 0.3736, 0.2174], ["Si", 0.3764, 0.1264, 0.2174], ["Ge", 0.1236, 0.8736, 0.2174], ["Si", 0.3764, 0.6264, 0.2174], ["Ge", 0.6236, 0.3736, 0.2174], ["Si", 0.8764, 0.1264, 0.2174], ["Ge", 0.6236, 0.8736, 0.2174], ["Si", 0.8764, 0.6264, 0.2174], ["Si", 0.9986, 0.2486, 0.1731], ["Ge", 0.2514, 0.0014, 0.1731], ["Si", 0.9986, 0.7486, 0.1731], ["Ge", 0.2514, 0.5014, 0.1731], ["Si", 0.4986, 0.2486, 0.1731], ["Ge", 0.7514, 0.0014, 0.1731], ["Si", 0.4986, 0.7486, 0.1731], ["Ge", 0.7514, 0.5014, 0.1731], ["Si", 0.1236, 0.1264, 0.1298], ["Si", 0.3764, 0.3736, 0.1298], ["Si", 0.1236, 0.6264, 0.1298], ["Si", 0.3764, 0.8736, 0.1298], ["Si", 0.6236, 0.1264, 0.1298], ["Si", 0.8764, 0.3736, 0.1298], ["Si", 0.6236, 0.6264, 0.1298], ["Si", 0.8764, 0.8736, 0.1298], ["Si", 0.9982, 0.0041, 0.0857], ["Si", 0.2602, 0.2488, 0.0873], ["Si", 0.9989, 0.4992, 0.0899], ["Si", 0.2559, 0.7508, 0.0879], ["Si", 0.5017, 0.0018, 0.0862], ["Si", 0.7477, 0.2494, 0.0831], ["Si", 0.5007, 0.4967, 0.0857], ["Si", 0.7509, 0.7483, 0.0903], ["Ge", 0.1314, 0.3813, 0.0482], ["Si", 0.3998, 0.1429, 0.0416], ["Ge", 0.1369, 0.8808, 0.0446], ["Si", 0.3855, 0.6335, 0.0447], ["Ge", 0.6211, 0.3774, 0.0361], ["Si", 0.8742, 0.1245, 0.0383], ["Ge", 0.6306, 0.8696, 0.0457], ["Si", 0.88, 0.6296, 0.0493], ["Si", 0.0215, 0.2521, 0.004], ["Ge", 0.2444, 0.0432, 0.0034], ["Si", 0.0074, 0.7472, 0.0081], ["Ge", 0.2246, 0.5396, 0.0038], ["Si", 0.519, 0.2433, 0.9848], ["Ge", 0.7853, 0.9435, 0.996], ["Si", 0.5253, 0.7353, 0.0006], ["Ge", 0.7473, 0.5353, 0.9981], ["O", 0.7416, 0.0261, 0.8412], ["O", 0.2242, 0.4529, 0.7708], ["O", 0.8757, 0.4512, 0.7752], ["O", 0.1296, 0.6786, 0.7152], ["Ho", 0.5827, 0.3903, 0.8556], ["O", 0.2998, 0.5166, 0.5523], ["Mg", 0.8903, 0.5232, 0.5945], ["O", 0.793, 0.3385, 0.8693], ["O", 0.2753, 0.7317, 0.8665], ["O", 0.9159, 0.8417, 0.9844], ["Ho", 0.3422, 0.6421, 0.7228], ["O", 0.9581, 0.2071, 0.5314], ["O", 0.9892, 0.1983, 0.8103], ["O", 0.519, 0.7277, 0.5309], ["Ho", 0.2485, 0.5509, 0.8324], ["Mg", 0.911, 0.4046, 0.5203], ["Ho", 0.6259, 0.2482, 0.7023], ["O", 0.3304, 0.0126, 0.6622], ["Ho", 0.3558, 0.1625, 0.8824], ["O", 0.6695, 0.2113, 0.5442], ["O", 0.8833, 0.1294, 0.9108], ["O", 0.6379, 0.1831, 0.9626], ["Ho", 0.3653, 0.5664, 0.6215], ["O", 0.4011, 0.739, 0.6606], ["O", 0.3579, 0.3882, 0.8601], ["Ho", 0.3721, 0.1566, 0.61], ["O", 0.7331, 0.161, 0.7599], ["Ho", 0.8932, 0.5112, 0.8416], ["O", 0.426, 0.964, 0.8821], ["O", 0.9393, 0.7005, 0.5787], ["O", 0.6195, 0.8114, 0.8635], ["O", 0.5557, 0.2185, 0.6374], ["Ho", 0.8001, 0.2906, 0.9348], ["O", 0.7643, 0.5006, 0.5501], ["O", 0.8062, 0.9198, 0.5461], ["O", 0.8605, 0.7114, 0.8664], ["O", 0.0355, 0.4543, 0.5666], ["Mg", 0.4076, 0.5988, 0.5123], ["O", 0.4816, 0.1737, 0.7402], ["O", 0.9004, 0.8277, 0.678], ["O", 0.9471, 0.9945, 0.473], ["Ho", 0.0515, 0.5202, 0.7481], ["Ho", 0.5874, 0.1078, 0.8002], ["O", 0.7038, 0.4321, 0.701], ["O", 0.9864, 0.336, 0.9634], ["Ho", 0.3048, 0.8516, 0.9218], ["O", 0.4471, 0.2941, 0.5586], ["O", 0.8837, 0.5625, 0.6552], ["O", 0.5945, 0.9395, 0.7015], ["O", 0.559, 0.1868, 0.8663], ["Ho", 0.3576, 0.2975, 0.776], ["Mg", 0.814, 0.1617, 0.6278], ["Ho", 0.3825, 0.0086, 0.7293], ["O", 0.2804, 0.0349, 0.9494], ["O", 0.7165, 0.9178, 0.9479], ["O", 0.0551, 0.6457, 0.8021], ["O", 0.5111, 0.0302, 0.487], ["Ho", 0.7092, 0.6981, 0.5485], ["Mg", 0.0608, 0.4935, 0.9373], ["O", 0.5426, 0.5195, 0.9061], ["O", 0.0119, 0.5247, 0.484], ["O", 0.5504, 0.3707, 0.7864], ["O", 0.8409, 0.3346, 0.6131], ["Mg", 0.8583, 0.165, 0.8499], ["Ho", 0.5688, 0.9105, 0.6348], ["Ho", 0.5226, 0.2414, 0.498], ["Ho", 0.0431, 0.7008, 0.6532], ["Ho", 0.1248, 0.6361, 0.5459], ["O", 0.0866, 0.8799, 0.5352], ["O", 0.3125, 0.4818, 0.6825], ["O", 0.8173, 0.2019, 0.6865], ["Ho", 0.0523, 0.2716, 0.5962], ["O", 0.7476, 0.0016, 0.6348], ["O", 0.681, 0.7588, 0.6143], ["O", 0.4846, 0.4572, 0.479], ["O", 0.1347, 0.1152, 0.4498], ["O", 0.423, 0.2876, 0.9497], ["Ho", 0.1089, 0.0685, 0.5217], ["O", 0.4449, 0.7884, 0.9635], ["O", 0.1111, 0.8899, 0.642], ["O", 0.508, 0.9239, 0.7815], ["O", 0.226, 0.1901, 0.7338], ["O", 0.8079, 0.5082, 0.9465], ["O", 0.8022, 0.7478, 0.4822], ["Ho", 0.0297, 0.8366, 0.7557], ["Ho", 0.6273, 0.005, 0.8968], ["Ho", 0.6757, 0.5109, 0.7655], ["O", 0.2021, 0.2364, 0.643], ["O", 0.5613, 0.5207, 0.6208], ["O", 0.2599, 0.6855, 0.4858], ["Ho", 0.633, 0.357, 0.5898], ["O", 0.9815, 0.0948, 0.619], ["Mg", 0.204, 0.3348, 0.6941], ["O", 0.3736, 0.8741, 0.4564], ["O", 0.6369, 0.652, 0.9806], ["O", 0.6945, 0.5515, 0.8347], ["O", 0.2418, 0.4885, 0.9518], ["Ho", 0.9174, 0.2338, 0.7497], ["O", 0.1059, 0.8639, 0.9195], ["O", 0.5943, 0.6579, 0.727], ["O", 0.0679, 0.5375, 0.8788], ["O", 0.0871, 0.6374, 0.9836], ["O", 0.7012, 0.1944, 0.4615], ["O", 0.2113, 0.1943, 0.5599], ["O", 0.2117, 0.9272, 0.7534], ["Mg", 0.3891, 0.4441, 0.9213], ["Mg", 0.2835, 0.8531, 0.6284], ["Ho", 0.8013, 0.9838, 0.7067], ["O", 0.9881, 0.04, 0.7306], ["Ho", 0.4415, 0.8075, 0.8313], ["O", 0.8696, 0.37, 0.4514], ["Ho", 0.6818, 0.6168, 0.6643], ["O", 0.0241, 0.9075, 0.8203], ["O", 0.2039, 0.6847, 0.6072], ["O", 0.7954, 0.8478, 0.7649], ["Ho", 0.1432, 0.0749, 0.8031], ["Mg", 0.9296, 0.8439, 0.5095], ["O", 0.3467, 0.1372, 0.8133], ["O", 0.3828, 0.6534, 0.7909], ["Mg", 0.2892, 0.3451, 0.5356], ["O", 0.6356, 0.6145, 0.4466], ["Ho", 0.0553, 0.7562, 0.8645], ["Ho", 0.0622, 0.0519, 0.9225], ["Mg", 0.4578, 0.8928, 0.5283], ["Ho", 0.7963, 0.0971, 0.5153], ["Mg", 0.7943, 0.8556, 0.8281], ["Ho", 0.6839, 0.6596, 0.901], ["O", 0.4193, 0.9587, 0.5844], ["O", 0.1104, 0.1399, 0.9884], ["O", 0.0246, 0.3639, 0.7035], ["O", 0.3068, 0.2617, 0.4791], ["Ho", 0.1253, 0.0624, 0.6764], ["Mg", 0.623, 0.8228, 0.7474], ["Ho", 0.9057, 0.9014, 0.6081], ["Mg", 0.8652, 0.3887, 0.6732], ["O", 0.1675, 0.1123, 0.8724]]}, "structure_after_r2scan": {"lattice_angstrom": [[10.99, 0.0, 0.0], [0.0, 10.99, 0.0], [0.0, 0.0, 31.742]], "sites_fractional": [["Si", 0.0121, 0.0266, 0.4279], ["Si", 0.2368, 0.2199, 0.4342], ["Si", 0.9717, 0.4755, 0.4383], ["Si", 0.2766, 0.7599, 0.4411], ["Si", 0.4734, 0.9782, 0.4379], ["Si", 0.7705, 0.2689, 0.4262], ["Si", 0.525, 0.5138, 0.434], ["Si", 0.7387, 0.7126, 0.4366], ["Ge", 0.1243, 0.3723, 0.3959], ["Si", 0.3765, 0.1181, 0.3908], ["Ge", 0.1231, 0.8627, 0.3962], ["Si", 0.3823, 0.6289, 0.3934], ["Ge", 0.6218, 0.3742, 0.3877], ["Si", 0.8829, 0.135, 0.3843], ["Ge", 0.6269, 0.8695, 0.3976], ["Si", 0.8784, 0.6186, 0.3914], ["Si", 0.0078, 0.2577, 0.3445], ["Ge", 0.2465, 0.9937, 0.3475], ["Si", 0.9992, 0.7463, 0.3479], ["Ge", 0.2519, 0.5024, 0.3494], ["Si", 0.4966, 0.2453, 0.3462], ["Ge", 0.7479, 0.9984, 0.348], ["Si", 0.5024, 0.7518, 0.3479], ["Ge", 0.7518, 0.502, 0.345], ["Si", 0.1236, 0.1264, 0.303], ["Si", 0.3764, 0.3736, 0.303], ["Si", 0.1236, 0.6264, 0.303], ["Si", 0.3764, 0.8736, 0.303], ["Si", 0.6236, 0.1264, 0.303], ["Si", 0.8764, 0.3736, 0.303], ["Si", 0.6236, 0.6264, 0.303], ["Si", 0.8764, 0.8736, 0.303], ["Si", 0.9986, 0.0014, 0.2606], ["Si", 0.2514, 0.2486, 0.2606], ["Si", 0.9986, 0.5014, 0.2606], ["Si", 0.2514, 0.7486, 0.2606], ["Si", 0.4986, 0.0014, 0.2606], ["Si", 0.7514, 0.2486, 0.2606], ["Si", 0.4986, 0.5014, 0.2606], ["Si", 0.7514, 0.7486, 0.2606], ["Ge", 0.1236, 0.3736, 0.2174], ["Si", 0.3764, 0.1264, 0.2174], ["Ge", 0.1236, 0.8736, 0.2174], ["Si", 0.3764, 0.6264, 0.2174], ["Ge", 0.6236, 0.3736, 0.2174], ["Si", 0.8764, 0.1264, 0.2174], ["Ge", 0.6236, 0.8736, 0.2174], ["Si", 0.8764, 0.6264, 0.2174], ["Si", 0.9986, 0.2486, 0.1731], ["Ge", 0.2514, 0.0014, 0.1731], ["Si", 0.9986, 0.7486, 0.1731], ["Ge", 0.2514, 0.5014, 0.1731], ["Si", 0.4986, 0.2486, 0.1731], ["Ge", 0.7514, 0.0014, 0.1731], ["Si", 0.4986, 0.7486, 0.1731], ["Ge", 0.7514, 0.5014, 0.1731], ["Si", 0.1236, 0.1264, 0.1298], ["Si", 0.3764, 0.3736, 0.1298], ["Si", 0.1236, 0.6264, 0.1298], ["Si", 0.3764, 0.8736, 0.1298], ["Si", 0.6236, 0.1264, 0.1298], ["Si", 0.8764, 0.3736, 0.1298], ["Si", 0.6236, 0.6264, 0.1298], ["Si", 0.8764, 0.8736, 0.1298], ["Si", 0.9957, 0.0045, 0.0859], ["Si", 0.2585, 0.2495, 0.0867], ["Si", 0.9948, 0.5018, 0.0885], ["Si", 0.2529, 0.7526, 0.0875], ["Si", 0.5004, 0.0011, 0.0857], ["Si", 0.7437, 0.2512, 0.0829], ["Si", 0.4964, 0.5001, 0.0858], ["Si", 0.7476, 0.7495, 0.0892], ["Ge", 0.1253, 0.3783, 0.0474], ["Si", 0.3922, 0.1369, 0.0403], ["Ge", 0.1293, 0.879, 0.0442], ["Si", 0.3783, 0.6334, 0.0433], ["Ge", 0.6106, 0.3781, 0.0361], ["Si", 0.8699, 0.1244, 0.0389], ["Ge", 0.6241, 0.8674, 0.0436], ["Si", 0.8708, 0.6292, 0.0464], ["Si", 0.0165, 0.2467, 0.0034], ["Ge", 0.2362, 0.0359, 0.0015], ["Si", 0.9977, 0.7505, 0.0062], ["Ge", 0.2167, 0.5364, 0.0027], ["Si", 0.506, 0.2432, 0.985], ["Ge", 0.7766, 0.9512, 0.995], ["Si", 0.5154, 0.7343, 0.9977], ["Ge", 0.7327, 0.5324, 0.9957], ["O", 0.7233, 0.9977, 0.8421], ["O", 0.2002, 0.4285, 0.7637], ["O", 0.8492, 0.4278, 0.7728], ["O", 0.0918, 0.6626, 0.7142], ["Ho", 0.5641, 0.3562, 0.8538], ["O", 0.284, 0.5131, 0.551], ["Mg", 0.8661, 0.5135, 0.596], ["O", 0.7689, 0.3128, 0.8684], ["O", 0.2501, 0.7023, 0.8634], ["O", 0.9124, 0.8529, 0.9818], ["Ho", 0.2942, 0.6237, 0.7222], ["O", 0.9404, 0.2074, 0.5318], ["O", 0.9645, 0.1733, 0.8095], ["O", 0.5104, 0.7294, 0.5279], ["Ho", 0.2221, 0.524, 0.8282], ["Mg", 0.8914, 0.401, 0.5216], ["Ho", 0.6007, 0.2326, 0.7036], ["O", 0.3123, 0.0, 0.6597], ["Ho", 0.3255, 0.1297, 0.8776], ["O", 0.6586, 0.2111, 0.5439], ["O", 0.8839, 0.1215, 0.9122], ["O", 0.6302, 0.1954, 0.9638], ["Ho", 0.3423, 0.5584, 0.6226], ["O", 0.3645, 0.7182, 0.6653], ["O", 0.3292, 0.3548, 0.8559], ["Ho", 0.3564, 0.1476, 0.6093], ["O", 0.7127, 0.137, 0.7581], ["Ho", 0.8744, 0.4866, 0.8397], ["O", 0.3901, 0.9354, 0.877], ["O", 0.9253, 0.6952, 0.5812], ["O", 0.5751, 0.7786, 0.8664], ["O", 0.5349, 0.2079, 0.6378], ["Ho", 0.7924, 0.2784, 0.9346], ["O", 0.747, 0.5013, 0.55], ["O", 0.781, 0.913, 0.5448], ["O", 0.8369, 0.6894, 0.8597], ["O", 0.0156, 0.4497, 0.569], ["Mg", 0.3952, 0.6003, 0.5122], ["O", 0.4627, 0.1516, 0.743], ["O", 0.886, 0.8225, 0.6778], ["O", 0.9369, 0.9978, 0.4713], ["Ho", 0.0217, 0.4993, 0.7454], ["Ho", 0.572, 0.075, 0.7979], ["O", 0.6729, 0.4166, 0.6999], ["O", 0.9732, 0.3332, 0.9646], ["Ho", 0.2824, 0.8223, 0.919], ["O", 0.4355, 0.2889, 0.558], ["O", 0.8566, 0.5523, 0.6567], ["O", 0.578, 0.9324, 0.6978], ["O", 0.5291, 0.1505, 0.8621], ["Ho", 0.3342, 0.2726, 0.7771], ["Mg", 0.7991, 0.1573, 0.6276], ["Ho", 0.357, 0.9945, 0.7277], ["O", 0.2574, 0.007, 0.9474], ["O", 0.7032, 0.9365, 0.9473], ["O", 0.0389, 0.5939, 0.8042], ["O", 0.5092, 0.0327, 0.4847], ["Ho", 0.6977, 0.7002, 0.5492], ["Mg", 0.0462, 0.4869, 0.9389], ["O", 0.5188, 0.4881, 0.9016], ["O", 0.0066, 0.5167, 0.4855], ["O", 0.5255, 0.3519, 0.7852], ["O", 0.8189, 0.3294, 0.6129], ["Mg", 0.8405, 0.1418, 0.8524], ["Ho", 0.5631, 0.9147, 0.6304], ["Ho", 0.5156, 0.2419, 0.4978], ["Ho", 0.0124, 0.69, 0.6505], ["Ho", 0.1069, 0.6156, 0.547], ["O", 0.043, 0.9155, 0.5447], ["O", 0.279, 0.4714, 0.6789], ["O", 0.7892, 0.1916, 0.6862], ["Ho", 0.04, 0.2684, 0.5986], ["O", 0.7403, 0.9942, 0.6311], ["O", 0.6508, 0.7474, 0.6144], ["O", 0.4755, 0.4566, 0.4783], ["O", 0.1274, 0.1152, 0.4478], ["O", 0.4032, 0.2714, 0.9502], ["Ho", 0.0917, 0.0844, 0.5195], ["O", 0.4357, 0.7931, 0.9611], ["O", 0.0892, 0.8809, 0.6435], ["O", 0.4833, 0.9002, 0.7789], ["O", 0.2156, 0.1704, 0.7297], ["O", 0.786, 0.4949, 0.9442], ["O", 0.799, 0.7421, 0.4817], ["Ho", 0.9985, 0.8324, 0.7442], ["Ho", 0.5946, 0.9649, 0.8932], ["Ho", 0.6501, 0.4919, 0.7648], ["O", 0.1887, 0.2275, 0.6427], ["O", 0.5352, 0.5092, 0.6214], ["O", 0.2466, 0.6926, 0.4854], ["Ho", 0.6105, 0.3476, 0.5919], ["O", 0.9687, 0.097, 0.6218], ["Mg", 0.1844, 0.3233, 0.6954], ["O", 0.3683, 0.877, 0.454], ["O", 0.6222, 0.647, 0.9764], ["O", 0.674, 0.5206, 0.8338], ["O", 0.23, 0.4866, 0.9502], ["Ho", 0.8927, 0.2173, 0.7495], ["O", 0.0851, 0.8316, 0.9161], ["O", 0.5897, 0.6457, 0.7276], ["O", 0.0386, 0.5186, 0.8805], ["O", 0.0791, 0.6371, 0.9833], ["O", 0.6964, 0.1956, 0.4619], ["O", 0.1943, 0.1997, 0.5599], ["O", 0.1838, 0.9114, 0.7477], ["Mg", 0.3641, 0.4177, 0.9173], ["Mg", 0.258, 0.8367, 0.6341], ["Ho", 0.7795, 0.979, 0.7028], ["O", 0.9679, 0.0331, 0.7283], ["Ho", 0.4119, 0.7811, 0.8279], ["O", 0.8628, 0.3699, 0.4504], ["Ho", 0.6562, 0.6051, 0.6645], ["O", 0.9935, 0.8728, 0.8139], ["O", 0.1805, 0.675, 0.6069], ["O", 0.7776, 0.8465, 0.7596], ["Ho", 0.1116, 0.0446, 0.8025], ["Mg", 0.9131, 0.8517, 0.5087], ["O", 0.3063, 0.1083, 0.8106], ["O", 0.3517, 0.6282, 0.7882], ["Mg", 0.2802, 0.3413, 0.535], ["O", 0.6337, 0.61, 0.446], ["Ho", 0.0339, 0.7261, 0.8615], ["Ho", 0.0449, 0.0196, 0.9256], ["Mg", 0.4583, 0.8975, 0.5267], ["Ho", 0.7813, 0.094, 0.5155], ["Mg", 0.807, 0.8479, 0.8214], ["Ho", 0.6602, 0.6251, 0.8945], ["O", 0.423, 0.9705, 0.5808], ["O", 0.1052, 0.1366, 0.9856], ["O", 1.0, 0.3416, 0.7019], ["O", 0.2999, 0.2552, 0.4787], ["Ho", 0.1107, 0.0586, 0.6761], ["Mg", 0.6052, 0.8128, 0.7438], ["Ho", 0.9105, 0.9069, 0.6042], ["Mg", 0.8369, 0.3759, 0.6737], ["O", 0.1382, 0.0688, 0.8711]]}, "definitions": "The barrier for holes is the channel's valence edge less the insulator's, and that for electrons is the insulator's conduction edge less the channel's. By our own rule, the glass's valence edge passes over one filled level for every 20 anions, which in oxides usually puts it 0.2 to 0.7 eV under the highest, and with nitrogen can put it further. Its conduction edge passes over up to as many empty levels that are spread over fewer than ten atoms.", "run_times": ["r²SCAN and HSE06 on the channel's crystal in our DFT code (8 atoms): 120 s on 16 vCPUs (Intel Xeon).", "melt, quench and vibrations of the glass with PET-MAD, 6 runs (101 atoms): 1,040 to 2,885 s each on 4 vCPUs (AMD EPYC, Intel Xeon).", "r²SCAN relaxation of the glass in our DFT code, 6 runs (101 atoms): 132 to 506 s each on 16 vCPUs (AMD EPYC, Intel Xeon).", "levels of the glass in our DFT code, once with HSE06 and twice with dielectric-dependent PBE0, 6 runs (101 atoms): 210 to 585 s each on 16 vCPUs (AMD EPYC, Intel Xeon).", "melt and quench of the insulator on the channel with PET-MAD, 10 runs (224 atoms): 573 to 1,198 s each on 16 vCPUs (AMD EPYC, Intel Xeon).", "r²SCAN relaxation of the stack in our DFT code, 10 runs (224 atoms): 198 to 534 s each on 16 vCPUs (AMD EPYC, Intel Xeon)."]}